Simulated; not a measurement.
{"property": "XPS core-level shifts at a defect", "host": "wurtzite AlN", "formula": "AlN", "space_group": "P6_3mc", "defect": "P on a site of Al", "symbol": "P_Al(+2)", "charge": 2, "series": ["Core-level shifts of the host's atoms around a guest on a site of Al in wurtzite AlN"], "method": "Every value is calculated by DFT, and not measured, in the plane-wave PAW program VASP 6.6.1. The cell has 160 sites, on a lattice from r²SCAN in our DFT code, with one mean-value k-point, a cutoff of 410 eV and the PAW files Al_GW, N and P_GW. The start is the lowest state of this charge in an earlier search of many sites, shapes and spins, in r²SCAN and HSE06. Its relaxation is in the meta-GGA r²SCAN, as a closed shell. That state's bonds, charges and core levels are used to choose at most three atoms, within 5.5 Å of the defect. On that structure, r²SCAN, the screened hybrid HSE06 and the GGA PBEsol give each one's binding energy as the difference of two total energies (ΔSCF), without and with a whole core hole. Its electron leaves the cell, the valence electrons relax, and the atoms and the other core electrons are held. The hole has no spin, and there is no spin–orbit coupling. Such an energy holds a constant of the PAW file, so only its shift is given, from a reference in the same supercell. Our own code aligns each cell with the perfect one by its far atoms' core levels, and takes out the potential of a charged defect's images, as Kumagai and Oba's point charges (Phys. Rev. B 89, 195205) in the crystal's calculated static permittivity. Bader charges are from critic2, with the smooth valence density summed in the whole density's basins, so they can differ from all-electron ones. The warm-ups start from neutral atoms' density, which in a charged cell draws a harmless warning from VASP's mixer (BRMIX).", "definitions": "A positive shift is to a higher binding energy. It's that between two peaks of one sample, with one Fermi level, in the limit of few defects. A defect that moves the Fermi level also moves all the peaks together, which isn't counted. A charged defect's own potential is counted, with no screening by free carriers or by a nearby defect of the other sign. The initial-state part is from the Kohn–Sham core level in the ground state, and the screening part is the rest, which is negative where the electrons screen the hole better than at the reference. The final state is the one that an SCF with a closed shell reached, and there are no satellites, widths or intensities. Few atoms lie beside a dilute defect, so a shift doesn't show that its peak could be seen. A small v is a vacancy.", "lab_check": "This method missed its lab check, whose mark was a mean miss of 25%. On 36 shifts of a host's atom with one or two known bonds changed, r²SCAN's mean miss was 0.63 eV, or 56% of the measured shifts' mean size (59% in HSE06 and 52% in PBEsol). Of the 34 that were measured at 0.3 eV or more, it gave 33 the right sign and 1 almost no shift, but it gave the smaller shift of Si–H in silicon the wrong sign. All are lines of O, C, Si, Ge or As, so no metal's line was checked, and none was measured at a lone defect in a bulk crystal. They are of the same bond at a surface, at an interface or in a film, where its strain, screening and charge differ. Our shift was too large in 13 of the 14 where our defect was charged (mostly O–H), and too small in 15 of the 22 where it was neutral. On 6 shifts between two forms of a guest, mostly in heavily doped or implanted samples, r²SCAN's mean miss was 2.55 eV (89%), with every sign right. Most of that miss is from two shifts in SiO₂ between forms of opposite charge, which it made about 2.5 times too large.", "known_error": "In our tests in r²SCAN, a cell about twice as large moved 35 shifts at 16 charged defects by a mean 0.02 eV (1.5% of their mean size) and at most 0.08, and 12 shifts at 6 neutral ones by a mean 0.04 eV (6%) and at most 0.15, at a deep defect in silicon. A cutoff of 600 eV with harder PAW files for the light elements moved 20 shifts by a mean 0.01 eV (0.7%). Like atoms' core levels in the perfect cells differ by up to 0.04 eV, and mostly by under 0.01, so a shift of under 0.1 eV means little. Searching 47 defects again, with three times the random moves, found a state that was over 0.1 eV lower at 5 of their 154 stable charges (3%), all in oxides.", "notes": ["P's own line isn't given, as this defect is the reference for P's other forms in this crystal.", "In our tests on a few gas molecules, the frozen core of this PAW file for Al put two Al 2p shifts a mean 0.15 eV (12%) off all-electron ΔSCF's in PySCF."], "lines": [{"line": "N 1s", "atom": "N4", "which": "the N whose bonds the defect changes most, or one of several such, which is on or near a site of its own, 1.7 Å from the nearest part of the defect", "neighbours_in_r²SCAN": "1 P at 1.69 Å and 3 Al at 2.01 Å", "Bader_charge_in_r²SCAN_e": -2.27, "against": "the line of N in the perfect crystal", "shift_eV": {"r²SCAN": 2.48, "HSE06": 2.49, "PBEsol": 2.38}, "agreement_between_methods": "The three methods agree on the sign. They span 0.11 eV, or 4% of their mean size.", "parts_in_r²SCAN_eV": {"initial_state": 2.56, "screening": -0.08}, "alignment_and_images_included_in_r²SCAN_eV": 0.82, "reference_sites_in_r²SCAN": [{"neighbours": "4 Al at 1.89 to 1.90 Å", "Bader_charge_e": -2.4}]}, {"line": "Al 2p", "atom": "Al17", "which": "of the Al at and around the defect, the one with the largest initial-state shift, which is on or near a site of its own, 3.1 Å from the nearest part of the defect", "neighbours_in_r²SCAN": "4 N at 1.86 to 2.01 Å", "Bader_charge_in_r²SCAN_e": 2.4, "against": "the line of Al in the perfect crystal", "shift_eV": {"r²SCAN": 1.24, "HSE06": 1.25, "PBEsol": 1.2}, "agreement_between_methods": "The three methods agree on the sign. They span 0.05 eV, or 4% of their mean size.", "parts_in_r²SCAN_eV": {"initial_state": 1.23, "screening": 0.01}, "alignment_and_images_included_in_r²SCAN_eV": 0.78, "reference_sites_in_r²SCAN": [{"neighbours": "4 N at 1.89 to 1.90 Å", "Bader_charge_e": 2.4}]}], "structure_in_r²SCAN": {"shape": "One P lies on a 4-fold site of Al, with 4 N at 1.69 to 1.70 Å.", "largest_force_eV_per_Å": 0.02, "triplet_above_the_closed_shell_at_this_structure_and_k_point_eV": 5.47, "nearest_and_most_shifted_atoms": {"columns": "atom, x, y and z (Å from the defect's middle), Bader charge (e), and initial-state shift (eV; Al 2p and N 1s) from its own site in the perfect crystal, or for one of the defect's own atoms from its reference", "rows": ["P1 0.000 0.000 0.000 +3.30 –", "N2 0.000 1.599 -0.548 -2.27 +2.56", "N3 1.386 -0.799 -0.547 -2.27 +2.56", "N4 -1.386 -0.800 -0.547 -2.27 +2.56", "N5 0.000 0.000 1.696 -2.27 +2.49", "Al6 1.588 -0.916 2.474 +2.40 +1.19", "Al7 -1.588 -0.916 2.475 +2.40 +1.19", "Al8 0.000 1.833 2.475 +2.40 +1.19", "Al9 0.000 1.770 -2.555 +2.40 +1.16", "Al10 -1.534 -0.886 -2.554 +2.40 +1.16", "Al11 1.534 -0.885 -2.555 +2.40 +1.16", "Al12 -1.593 2.684 0.008 +2.40 +1.21", "N13 0.000 -0.001 -3.121 -2.39 +0.86", "Al14 1.529 -2.722 0.009 +2.40 +1.21", "Al15 1.593 2.685 0.009 +2.40 +1.22", "Al16 -1.529 -2.722 0.009 +2.40 +1.22", "Al17 -3.125 0.036 0.007 +2.40 +1.23", "Al18 3.125 0.037 0.007 +2.40 +1.23"]}, "primitive_cell_Å": ["3.1071 0.0000 0.0000", "-1.5536 2.6908 0.0000", "0.0000 0.0000 4.9789"], "supercell_matrix": [[-4, 0, 0], [1, -2, 2], [2, 5, 0]], "nearest_image_Å": 12.4}, "run_times": ["r²SCAN relaxation in VASP, with core levels and a triplet's single point (160 atoms): 303 s on 16 vCPUs (AMD EPYC).", "r²SCAN relaxation of the perfect cell in VASP, with core levels (160 atoms): 205 s on 16 vCPUs (AMD EPYC).", "r²SCAN single point in VASP, and its Bader charges in critic2, 2 runs (160 atoms): 185 to 245 s each on 16 vCPUs (AMD EPYC).", "r²SCAN single points without a core hole and with each, in VASP, from a semilocal warm-up, 3 runs (160 atoms): 252 to 686 s each on 16 vCPUs (AMD EPYC).", "HSE06 single point without a core hole, in VASP, from a semilocal warm-up, 2 runs (160 atoms): 440 to 627 s each on 16 vCPUs (Intel Xeon).", "HSE06 single point with a core hole, in VASP, from a semilocal warm-up, 4 runs (160 atoms): 383 to 699 s each on 16 vCPUs (AMD EPYC).", "PBEsol single points without a core hole and with each, in VASP, from a semilocal warm-up, 3 runs (160 atoms): 89 to 148 s each on 16 vCPUs (Intel Xeon).", "PBEsol single point without a core hole, in VASP, from a semilocal warm-up (160 atoms): 59 s on 16 vCPUs (Intel Xeon)."]}